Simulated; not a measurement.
{"material": "amorphous SiO₂/largely crystalline HfO₂ with an oxide layer of 75% Tc and 25% Ba", "family": "dipole layers between amorphous silica and largely crystalline hafnia", "design": {"dopant": "Tc", "codopant": "Ba", "share": 25}, "added_cations_1e14_per_cm2": {"Ba": 1.81, "Tc": 5.44}, "method": "Learned potentials made this structure. NEP89 quenched the two films, and PET-MAD relaxed them, and then, with every mass set to 25 u, melted the middle of the stack at 5000 K, held it at 3200 K for 4.5 ps, cooled it to 1400 K in 9 ps and then to 100 K, and relaxed it. r²SCAN at 500 eV (PAW, Γ point, dipole correction) then relaxed it for up to 12 steps, towards 0.12 eV/Å. Atoms tagged 0 stayed where the potentials put them, and those tagged 2 moved as one body. The undoped stacks' and crystalline oxides' values were calculated beforehand in the DFT code, with the same PAW files. A threshold shift is the vacuum step of a blank, which is the same stack with a layer of HfO₂, less this stack's. In trials with Tc alone, no chain of bonds joined the silica to the hafnia in 8 of 11 cells. The shift of such a cell is that of two separate faces with the oxide between them, and not of a bonded gate stack.", "check_against_measurements": "This method missed its check: for six elements, differences between mean shifts were 0.32 V off, where 0.25 was allowed and predicting no change gives 0.44. That supports a large change's direction, and not its size. The other quantities are unchecked. No measured shift was compared for Ba. No measured shift was compared for Tc.", "limits": "There is no silicon channel, gate metal or fixed charge, and the layer was put at the interface by hand. The potentials have no explicit long-range electrostatics. PET-MAD's energies favour large dipoles more than r²SCAN's do, so it probably exaggerates differences between layers. The slab's free faces can set its gap. The melt's height is fixed by an assumed volume for each oxide, which the added thickness mostly repeats.", "note": "This is one small glass. Its step scatters from glass to glass by 0.6 to 1.2 V, depending on the layer, so only the mean of many is a prediction. A state's shares are as the DFT code divides it among the atoms, and another division would give other shares.", "zero_of_the_shifts": "The blank only adds HfO₂ to HfO₂, which should shift nothing, yet its vacuum step lies 0.26 ± 0.05 V from that of the stack with no layer, for an unknown cause. So the zero of these shifts is unsure by about that much, and those from the blank were mostly more negative than the measured ones.", "left_out_of_the_mean_because": "the gap was under 0.2 eV", "r2SCAN": {"vacuum_step_hafnia_less_silica_eV": -2.56, "slab_gap_eV": 0.047, "highest_filled_state_shares": {"O": 0.94, "Si": 0.05, "Hf": 0.0, "Ba": 0.02, "Tc": 0.0}, "lowest_empty_state_shares": {"O": 0.48, "Si": 0.0, "Hf": 0.04, "Ba": 0.0, "Tc": 0.48}, "threshold_shift_V": 0.87, "largest_force_left_eV_per_angstrom": 1.493, "dopants": {"Ba": {"effective_coordination_number": 5.59, "oxygen_bond_angstrom": 2.694, "share_of_its_oxygens_on_Si": 0.33, "share_of_its_oxygens_on_Hf": 0.13}, "Tc": {"effective_coordination_number": 3.98, "oxygen_bond_angstrom": 1.728, "share_of_its_oxygens_on_Si": 0.0, "share_of_its_oxygens_on_Hf": 0.4}}, "Si_O_Si_bridges": 47, "oxygens_on_one_Si": 2, "O_O_bonds": 0}, "structure_from_the_learned_potentials": {"cell_angstrom": [10.5, 10.5, 32.0], "elements": "O O O O O O O O O Si O O Si Si O Si Si Si O O O O O O O Si O O O O O Si O O O O O O O O O O Si Si Si O Si O O O Si O O O Si Si O O Si Si Si O Si O Si Si O O Si O Si Si O Hf O O O O O O O Hf Hf O O O Hf Hf O Hf O O O Hf Hf O Hf O O O Hf O O O O O O Hf O O O O Hf O O Hf O Hf Hf O O O O Hf O Hf O O O O O Hf O Hf Hf O Hf Hf O Hf O Hf O O Ba O O O O O O O Ba O O Tc O Tc O O O O Tc O O O Tc O Tc O Tc O O O O", "tags": "1001000100101011101011011101100011011110001100100000001011101111101100002221211212211121211222111111121212112122211111221221121112222212212221221111111111111111111111111111111", "positions_angstrom": [[2.976, 2.244, 10.456], [7.977, 2.748, 7.034], [0.426, 9.484, 7.616], [1.479, 2.005, 12.555], [2.584, 2.646, 5.907], [4.185, 0.449, 6.368], [9.515, 9.741, 5.43], [1.575, 5.807, 9.99], [2.039, 4.202, 7.933], [7.746, 1.691, 8.23], [9.156, 7.982, 12.092], [6.371, 1.012, 7.773], [2.257, 1.025, 9.659], [0.568, 9.525, 5.99], [5.911, 4.558, 13.22], [5.295, 5.0, 9.809], [1.09, 4.86, 11.201], [9.56, 9.828, 8.404], [4.635, 8.526, 10.886], [1.297, 8.131, 5.493], [8.616, 6.011, 10.342], [3.144, 10.192, 9.84], [8.597, 4.931, 5.793], [3.427, 1.656, 19.513], [7.562, 2.035, 9.802], [2.772, 2.792, 11.994], [0.085, 3.268, 6.405], [8.163, 5.676, 12.949], [5.669, 6.156, 10.815], [8.351, 9.051, 7.649], [9.152, 0.88, 8.234], [5.559, 10.349, 7.026], [4.105, 2.624, 12.882], [0.093, 5.747, 12.101], [2.138, 6.81, 7.668], [0.747, 0.954, 10.272], [9.537, 9.278, 9.905], [6.596, 2.182, 12.226], [2.427, 4.393, 11.994], [9.245, 4.48, 8.377], [2.243, 1.184, 8.059], [7.773, 6.522, 7.744], [9.13, 6.366, 11.856], [5.868, 7.621, 11.364], [9.147, 3.828, 6.868], [1.614, 5.299, 5.61], [5.443, 3.331, 12.301], [8.038, 7.598, 5.407], [1.598, 0.23, 5.657], [6.657, 4.666, 9.004], [1.607, 3.85, 6.415], [4.051, 5.562, 8.926], [10.165, 6.702, 6.773], [6.602, 9.758, 5.886], [6.969, 1.141, 11.029], [1.216, 6.734, 6.333], [0.364, 3.516, 10.684], [6.795, 6.062, 15.215], [4.692, 9.742, 9.81], [2.69, 1.112, 6.49], [6.684, 5.958, 13.661], [6.472, 9.449, 15.446], [8.453, 9.031, 11.072], [7.122, 8.267, 10.564], [0.241, 2.039, 11.433], [8.066, 5.465, 8.924], [5.054, 3.734, 10.772], [7.886, 10.435, 11.624], [8.619, 6.443, 6.371], [5.19, 9.317, 8.258], [2.451, 5.576, 8.681], [8.099, 9.102, 6.037], [5.646, 3.847, 24.776], [4.176, 7.347, 26.163], [2.881, 2.1, 26.538], [1.032, 5.628, 22.974], [5.323, 9.097, 26.588], [3.834, 5.41, 22.258], [5.577, 5.423, 18.627], [8.176, 3.848, 24.586], [6.309, 5.663, 23.011], [6.763, 5.597, 25.066], [1.512, 2.1, 25.063], [4.106, 9.076, 23.327], [8.46, 7.572, 21.083], [9.067, 5.361, 22.188], [1.513, 9.099, 25.061], [2.163, 5.791, 21.143], [0.074, 2.097, 26.59], [7.114, 9.114, 20.941], [6.391, 3.915, 21.146], [2.882, 9.102, 26.536], [2.88, 5.603, 26.537], [4.176, 0.347, 26.166], [10.401, 3.814, 22.616], [1.318, 8.905, 22.85], [7.3, 1.968, 21.081], [6.164, 9.388, 19.191], [8.977, 9.43, 17.982], [8.378, 0.22, 21.131], [5.149, 0.665, 19.062], [2.926, 7.349, 24.578], [8.961, 2.877, 19.917], [5.321, 5.596, 26.588], [8.377, 3.463, 17.143], [8.131, 5.6, 26.542], [5.931, 7.25, 20.985], [2.209, 1.849, 21.017], [0.396, 3.849, 24.776], [1.01, 2.053, 22.995], [0.397, 7.349, 24.775], [0.075, 9.099, 26.588], [9.427, 7.348, 26.168], [9.379, 1.922, 12.175], [5.75, 0.464, 21.115], [7.336, 5.806, 21.154], [9.391, 9.133, 22.986], [4.678, 0.355, 22.816], [4.175, 3.846, 26.166], [8.177, 0.348, 24.584], [0.737, 0.358, 21.056], [8.133, 2.1, 26.543], [8.178, 7.347, 24.584], [5.074, 3.846, 22.672], [0.741, 7.257, 20.944], [6.764, 2.099, 25.068], [6.463, 9.056, 22.867], [4.238, 7.134, 17.13], [1.282, 3.81, 21.078], [2.926, 0.349, 24.58], [5.648, 0.349, 24.776], [9.429, 0.347, 26.167], [0.398, 0.348, 24.772], [1.512, 5.6, 25.062], [4.809, 7.385, 22.678], [5.323, 2.098, 26.593], [6.764, 9.098, 25.066], [9.906, 0.471, 22.554], [5.65, 7.348, 24.775], [9.426, 3.848, 26.17], [8.132, 9.101, 26.541], [9.986, 7.336, 22.526], [2.924, 3.849, 24.582], [0.074, 5.599, 26.591], [8.671, 2.92, 14.29], [4.214, 0.002, 14.296], [3.939, 4.365, 16.785], [3.219, 7.661, 21.299], [9.0, 2.359, 22.376], [0.055, 1.269, 18.189], [4.72, 0.471, 17.056], [6.268, 2.07, 23.003], [7.162, 7.476, 17.198], [9.672, 6.795, 16.485], [5.628, 0.419, 10.431], [1.928, 9.056, 21.084], [6.571, 1.93, 19.19], [5.41, 0.28, 15.431], [1.124, 7.088, 14.503], [0.158, 4.382, 18.334], [2.924, 5.484, 19.318], [1.848, 6.026, 16.948], [0.598, 6.125, 15.772], [9.194, 0.724, 15.816], [3.771, 2.307, 22.29], [6.277, 1.682, 15.014], [4.047, 5.623, 17.889], [3.144, 10.441, 21.455], [10.04, 0.013, 17.143], [1.757, 9.109, 19.43], [9.054, 3.992, 18.594], [6.087, 7.341, 12.949], [0.204, 4.558, 15.163], [8.189, 5.419, 19.205], [0.87, 9.653, 16.563]]}, "structure_after_r2SCAN": {"cell_angstrom": [10.5, 10.5, 32.0], "elements": "O O O O O O O O O Si O O Si Si O Si Si Si O O O O O O O Si O O O O O Si O O O O O O O O O O Si Si Si O Si O O O Si O O O Si Si O O Si Si Si O Si O Si Si O O Si O Si Si O Hf O O O O O O O Hf Hf O O O Hf Hf O Hf O O O Hf Hf O Hf O O O Hf O O O O O O Hf O O O O Hf O O Hf O Hf Hf O O O O Hf O Hf O O O O O Hf O Hf Hf O Hf Hf O Hf O Hf O O Ba O O O O O O O Ba O O Tc O Tc O O O O Tc O O O Tc O Tc O Tc O O O O", "tags": "1001000100101011101011011101100011011110001100100000001011101111101100002221211212211121211222111111121212112122211111221221121112222212212221221111111111111111111111111111111", "positions_angstrom": [[2.952, 2.233, 10.455], [7.977, 2.748, 7.034], [0.426, 9.484, 7.616], [1.471, 1.987, 12.56], [2.584, 2.646, 5.907], [4.185, 0.449, 6.368], [9.515, 9.741, 5.43], [1.576, 5.783, 10.0], [2.039, 4.202, 7.933], [7.746, 1.691, 8.23], [9.125, 7.978, 12.096], [6.371, 1.012, 7.773], [2.246, 1.008, 9.649], [0.568, 9.525, 5.99], [5.902, 4.55, 13.153], [5.293, 4.994, 9.789], [1.073, 4.856, 11.216], [9.56, 9.828, 8.404], [4.619, 8.48, 10.844], [1.297, 8.131, 5.493], [8.619, 6.009, 10.348], [3.127, 10.176, 9.85], [8.597, 4.931, 5.793], [2.73, 1.042, 19.27], [7.543, 2.015, 9.811], [2.75, 2.783, 11.987], [0.085, 3.268, 6.405], [8.161, 5.658, 12.945], [5.673, 6.113, 10.84], [8.351, 9.051, 7.649], [9.152, 0.88, 8.234], [5.559, 10.349, 7.026], [4.088, 2.631, 12.874], [0.101, 5.774, 12.116], [2.138, 6.81, 7.668], [0.739, 0.942, 10.27], [9.521, 9.279, 9.91], [6.558, 2.156, 12.215], [2.399, 4.379, 12.018], [9.245, 4.48, 8.377], [2.243, 1.184, 8.059], [7.773, 6.522, 7.744], [9.128, 6.365, 11.856], [5.857, 7.597, 11.341], [9.147, 3.828, 6.868], [1.614, 5.299, 5.61], [5.413, 3.32, 12.248], [8.038, 7.598, 5.407], [1.598, 0.23, 5.657], [6.657, 4.666, 9.004], [1.607, 3.85, 6.415], [4.051, 5.562, 8.926], [10.165, 6.702, 6.773], [6.602, 9.758, 5.886], [6.93, 1.11, 11.01], [1.216, 6.734, 6.333], [0.315, 3.508, 10.742], [6.765, 5.98, 15.191], [4.67, 9.72, 9.793], [2.69, 1.112, 6.49], [6.672, 5.944, 13.622], [6.602, 9.476, 15.411], [8.433, 9.02, 11.064], [7.108, 8.253, 10.547], [0.243, 2.008, 11.435], [8.066, 5.465, 8.924], [5.026, 3.704, 10.724], [7.847, 10.419, 11.64], [8.619, 6.443, 6.371], [5.19, 9.317, 8.258], [2.451, 5.576, 8.681], [8.099, 9.102, 6.037], [4.53, 3.177, 24.585], [3.061, 6.678, 25.972], [1.765, 1.431, 26.347], [-0.072, 4.936, 22.764], [4.207, 8.427, 26.398], [2.689, 4.71, 22.041], [4.909, 4.835, 19.036], [7.06, 3.179, 24.395], [5.15, 5.014, 22.804], [5.647, 4.927, 24.876], [0.396, 1.43, 24.872], [2.987, 8.403, 22.963], [7.349, 6.909, 20.907], [7.932, 4.666, 21.966], [0.398, 8.429, 24.87], [1.037, 5.056, 20.809], [-1.042, 1.427, 26.399], [6.119, 8.526, 20.85], [5.361, 3.216, 21.061], [1.766, 8.432, 26.345], [1.764, 4.933, 26.346], [3.06, -0.323, 25.975], [9.361, 3.102, 22.368], [0.271, 8.172, 22.598], [6.364, 1.376, 20.994], [5.417, 8.841, 19.001], [8.843, 9.462, 17.745], [7.44, -0.4, 20.933], [4.448, 0.124, 18.78], [1.811, 6.679, 24.388], [8.261, 2.561, 20.081], [4.205, 4.927, 26.398], [8.15, 2.988, 17.247], [7.015, 4.93, 26.352], [4.813, 6.744, 20.929], [1.23, 1.173, 20.534], [-0.72, 3.18, 24.586], [-0.08, 1.387, 22.824], [-0.718, 6.68, 24.585], [-1.041, 8.429, 26.398], [8.311, 6.679, 25.978], [9.383, 1.845, 12.187], [4.799, -0.12, 20.879], [6.14, 5.19, 20.913], [8.383, 8.428, 22.786], [3.706, -0.314, 22.566], [3.059, 3.177, 25.976], [7.061, -0.321, 24.393], [-0.178, -0.351, 20.965], [7.017, 1.431, 26.353], [7.062, 6.678, 24.394], [3.948, 3.132, 22.478], [-0.362, 6.5, 20.755], [5.648, 1.429, 24.878], [5.412, 8.644, 22.748], [3.954, 6.746, 17.468], [0.405, 3.088, 20.969], [1.81, -0.321, 24.389], [4.532, -0.321, 24.586], [8.313, -0.322, 25.976], [-0.718, -0.321, 24.582], [0.396, 4.931, 24.872], [3.627, 6.603, 22.517], [4.207, 1.428, 26.402], [5.648, 8.429, 24.875], [8.908, -0.208, 22.398], [4.534, 6.678, 24.584], [8.31, 3.178, 25.979], [7.016, 8.431, 26.35], [8.888, 6.566, 22.306], [1.808, 3.179, 24.391], [-1.042, 4.929, 26.4], [8.486, 2.892, 14.164], [4.45, -0.193, 13.885], [3.649, 4.07, 16.791], [2.14, 6.952, 21.02], [7.927, 1.639, 22.373], [-0.031, 1.153, 18.739], [4.351, 0.071, 16.724], [5.171, 1.39, 22.837], [6.954, 7.432, 17.12], [9.339, 6.278, 17.228], [5.586, 0.398, 10.444], [0.994, 8.4, 20.945], [5.888, 1.364, 19.041], [5.368, 0.148, 15.253], [-0.047, 7.269, 14.895], [-0.426, 4.262, 18.807], [2.226, 4.922, 19.166], [1.654, 5.946, 16.766], [0.087, 5.989, 16.024], [9.593, 1.005, 15.981], [2.706, 1.592, 22.026], [6.094, 1.684, 15.121], [3.559, 5.204, 18.01], [2.228, 9.718, 21.0], [10.098, 0.084, 17.337], [0.524, 8.338, 19.355], [8.492, 3.673, 18.737], [6.088, 7.336, 12.933], [-0.208, 4.47, 15.271], [7.399, 4.972, 19.079], [0.988, 9.749, 16.961]]}, "run_times": ["melt and quench of 2 cells with the learned potential PET-MAD, 64 runs (175 atoms): 2,248 to 10,662 s each on 4 vCPUs (AMD EPYC, Intel Xeon).", "r²SCAN relaxation, 127 runs (175 atoms): 218 to 2,602 s each on 16 vCPUs (AMD EPYC, Intel Xeon).", "HSE06 single point, 2 runs (175 atoms): 895 to 1,028 s each on 16 vCPUs (AMD EPYC)."]}